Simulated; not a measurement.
{"formula": "IrPt2Sb6", "space_group": "P-31m", "property": "Bader charges", "method": {"name": "r²SCAN, with Bader's analysis of the density", "program": "our DFT code", "known_error": "In our tests on over 100 crystals, our DFT code's and VASP's mean charges of an element differed by 0.01 e in the median, and by about 0.3 e at most, in perchlorates, where our DFT code's match a calculation with all the electrons."}, "notes": ["A Bader charge is not an oxidation state: in a salt it's usually smaller, and in an alloy it also counts how the atoms share the space.", "Our own script averages the atoms' charges, and gives any maximum of the density on a bond between two like atoms of a non-metal or metalloid to those atoms.", "Electrons between the atoms, as in an electride, count as an atom's unless the density has a maximum there.", "The values leave out spin–orbit coupling."], "structure": {"cell": {"a": 6.84, "c": 5.234}, "sites": [["Ir", "1a", 0, 0, 0], ["Pt", "2d", "1/3", "2/3", 0.5], ["Sb", "6k", 0.3525, 0, 0.2222]], "relaxed_in": "r²SCAN", "starting_structure": "a calculated one from the Alexandria database"}, "values": {"mean_charges_e": {"Ir": -0.78, "Pt": -0.95, "Sb": 0.45}, "mean_basin_volumes_Å3": {"Ir": 24.1, "Pt": 22.4, "Sb": 23.9}}, "ground_state": {"method": "r²SCAN", "program": "our DFT code", "energy_above_hull_meV_per_atom": 108, "magnetic_order": "none"}, "run_times": {"this_property": ["Our DFT code, r²SCAN single point with Bader charges (9 atoms, 640 k-points): 55 s on 4 vCPUs (Intel Xeon)."]}}